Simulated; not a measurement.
{"material": "amorphous Sc₂O₃", "defect": "interstitial Al", "method": "These results are calculated by density functional theory, in the hybrid HSE06 unless a key names another functional. The film is modelled by 6 periodic cells, with no surface, which were chosen from 11 for a low energy and a wide gap. First the learned potential PET-MAD-S 1.6 quenched them from the melt at about 300 K/ps, with springs to keep hot anions from pairing. r²SCAN then aged each by keeping whichever of over 100 local disturbances lowered it, and r²SCAN+rVV10 relaxed it to zero stress. Plain r²SCAN then relaxed its atoms once more. Each site is a random hollow of a cell. The film only relaxes about the defect, and isn't melted or annealed with it, so an impurity that was there during growth may be bonded otherwise. The search can move the defect by a bond or more, and to another place at each charge. Our plane-wave PAW DFT code relaxed each charge at fixed volume and spin, first in r²SCAN (500 eV) from distorted starts and from the neighbouring charges' structures, and then in HSE06 (450 eV) from the best of those, at Γ. Spin–orbit coupling and zero-point motion are left out. Charged cells have Kumagai and Oba's correction, and vertical levels that of Gake et al., both in our own code, with the film's dielectric constants from perturbation theory in r²SCAN, at Γ in one to three of its cells.", "known_error": "In our tests, mostly on vacancies, H and main-group guests in oxides and nitrides, a site's thermodynamic level in HSE06 moved by 0.05 eV in VASP at the same structures (root mean square), by 0.2 in a cell four times as large, and by 0.2 with 60% more starts, which moved a mean of six sites by 0.1. Most hardly moved, and a few by 1 eV or more. Those starts moved HSE06's vertical levels by 0.4 eV, and formation energies in both HSE06 and r²SCAN by 0.2, apart from two sites in Si₃N₄. Where we compared them, HSE06's gaps of such cells lay from about 1.5 eV under measured ones (SiO₂ and AlN) to about 1 over (Nb₂O₅), so whether a level near an edge is in a real film's gap isn't settled.", "check_against_measurements": "In HSE06, eleven vertical levels in amorphous oxides were 0.9 eV from measured absorption, photoemission and detrapping energies (root mean square), which misses our bar of 0.6, though an absorption also has the attraction that these leave out. The error in a change was 1.2 eV, against 2.1 for predicting none. HSE06's thermodynamic levels in two silicate glasses failed against redox potentials in melts: under 80% of pairs were in order, and changes were worse than predicting none. A melt compensates each charge and these cells don't, and the errors follow the defect's charge, by about 1 eV for each unit.", "definitions": "A level is the Fermi level at which two relaxed charges are equal in energy, whatever barrier lies between them. A vertical level keeps the atoms of its first charge, and has no attraction between electron and hole. Each method's edges are its own highest filled and lowest empty levels of the same cell with nothing added. They can be tail states, and they and the film's own traps can lie on the miscoordinated atoms that a fast quench leaves. U is the level at which a charge gains an electron less that at which it loses one. It is given only at sites where every carrier is on or beside the defect, and the spin on the Al changes in both steps with no bond between anions made or broken, so its mean needn't be the difference of the mean levels. A carrier counts as spread if under about half of it lies in a sphere of 15 atoms' volume. So small a cell can't hold a shallow, hydrogen-like state. A state with no unpaired electron is spin-restricted. Each method has its own state of each charge, which is the lowest that it found, except that one with a spread carrier has to be 0.7 eV lower to count, and one with a carrier trapped elsewhere 0.5 eV. Charges that weren't tried can be lower, as the film itself can trap further carriers. A bond is any contact within 0.45 Å of the covalent radii's sum that no third atom bridges at over 80°. Formation energies have the Fermi level at the method's own valence edge, and exchange atoms with fcc Al. They leave out what the glass itself gained, where undoing the defect shows a gain. If the Al held all the change, its formal valence would be the charge. An atom's spin or share is that in its Voronoi cell.", "charges_tried": ["+3", "+2", "+1"], "site": "4 of 6", "place_angstrom": [3.8, 9.93, 1.23], "the_host_cells_atoms_by_number_of_bonds_in_r2scan": {"O": {"3": 13, "4": 43, "5": 7}, "Sc": {"5": 8, "6": 32, "7": 2}}, "structure_before_relaxing_made_from_the_r2scan_host": {"lattice_angstrom": [[11.027, -0.122, -0.189], [-0.12, 10.62, 0.17], [-0.19, 0.171, 10.776]], "positions_angstrom": {"O1": [2.89, 3.08, 10.77], "O2": [1.71, 7.63, 6.31], "O3": [9.1, 9.19, 2.52], "O4": [2.95, 7.36, 9.34], "O5": [10.65, 0.15, 7.75], "O6": [8.34, 1.77, 1.38], "O7": [5.42, 10.42, 2.35], "O8": [5.38, 1.63, 0.07], "O9": [8.6, 3.64, 9.01], "O10": [4.48, 5.34, 0.27], "O11": [9.45, 4.36, 0.92], "O12": [4.14, 10.11, 10.25], "O13": [6.62, 3.95, 1.01], "O14": [6.63, 7.41, 5.62], "O15": [5.94, 8.07, 9.3], "O16": [0.76, 5.6, 4.47], "O17": [7.19, 2.51, 3.78], "O18": [2.58, 1.16, 2.16], "O19": [5.64, 10.41, 7.6], "O20": [5.43, 2.51, 8.28], "O21": [4.78, 2.36, 5.37], "O22": [0.58, 3.05, 1.67], "O23": [3.97, 7.84, 4.57], "O24": [7.42, 6.65, 0.58], "O25": [2.36, 10.09, 7.26], "O26": [10.72, 2.45, 6.21], "O27": [9.4, 1.03, 9.89], "O28": [2.3, 2.55, 6.88], "O29": [0.96, 5.65, 10.34], "O30": [1.84, 0.39, 9.85], "O31": [2.12, 5.39, 2.17], "O32": [0.4, 8.61, 9.09], "O33": [4.26, 7.55, 1.46], "O34": [9.73, 8.74, -0.01], "O35": [9.16, 7.34, 4.22], "O36": [3.1, 5.13, 5.84], "O37": [6.96, 10.06, 10.73], "O38": [10.52, 9.24, 5.62], "O39": [3.54, 4.68, 8.58], "O40": [1.35, 8.22, 3.77], "O41": [11.09, 0.06, 1.25], "O42": [9.83, 6.76, 6.66], "O43": [10.41, 6.72, 1.72], "O44": [6.25, 4.98, 9.05], "O45": [6.51, 7.95, 2.59], "O46": [0.88, 5.03, 7.56], "O47": [1.72, 0.42, 4.64], "O48": [4.54, 7.12, 7.3], "O49": [4.6, 2.7, 2.71], "O50": [0.0, 3.03, 9.31], "O51": [5.93, 4.58, 6.08], "O52": [9.88, 0.93, 3.95], "O53": [4.34, 10.42, 4.97], "O54": [9.8, 3.81, 3.63], "O55": [8.12, 8.81, 7.96], "O56": [1.45, 8.19, 0.75], "O57": [7.37, 5.39, 3.35], "O58": [1.94, 3.0, 3.96], "O59": [8.65, 4.44, 6.41], "O60": [4.61, 5.44, 3.57], "O61": [9.11, 6.43, 9.35], "O62": [7.87, 1.87, 6.7], "O63": [7.07, 10.08, 5.03], "Sc64": [2.46, 9.35, 9.08], "Sc65": [-0.14, 10.44, 10.15], "Sc66": [5.54, 8.98, 0.95], "Sc67": [8.99, 9.73, 4.45], "Sc68": [4.95, 6.31, 5.55], "Sc69": [5.68, 6.03, 1.89], "Sc70": [2.48, 6.34, 7.51], "Sc71": [3.37, 0.88, 0.34], "Sc72": [5.64, 3.76, 4.16], "Sc73": [2.7, 3.39, 2.0], "Sc74": [1.22, 3.93, 5.71], "Sc75": [6.25, 1.68, 1.88], "Sc76": [0.05, 4.94, 2.54], "Sc77": [2.6, 6.38, 3.9], "Sc78": [10.13, 2.63, 0.06], "Sc79": [8.93, -0.09, 0.85], "Sc80": [6.15, 0.87, 5.85], "Sc81": [5.58, 9.08, 4.0], "Sc82": [7.86, 8.22, 9.87], "Sc83": [9.63, 1.86, 7.99], "Sc84": [1.66, 4.04, 9.36], "Sc85": [8.2, 3.71, 2.39], "Sc86": [0.03, 7.37, 5.23], "Sc87": [7.08, 3.67, 7.59], "Sc88": [2.77, 6.6, 0.54], "Sc89": [10.04, 8.7, 7.46], "Sc90": [0.25, 8.77, 2.19], "Sc91": [6.23, 8.53, 7.34], "Sc92": [-0.27, 7.25, 10.59], "Sc93": [9.09, 2.5, 4.99], "Sc94": [2.58, 9.24, 5.36], "Sc95": [3.46, 1.41, 4.06], "Sc96": [4.05, 3.46, 6.97], "Sc97": [4.89, 3.71, 10.18], "Sc98": [5.78, 0.57, 9.27], "Sc99": [9.92, 5.15, 7.85], "Sc100": [8.43, 7.24, 2.36], "Sc101": [8.11, 6.07, 5.29], "Sc102": [7.8, 5.11, 10.37], "Sc103": [4.82, 6.47, 9.22], "Sc104": [1.11, 0.87, 6.58], "Sc105": [0.62, 1.41, 3.02], "Al106": [3.8, 9.93, 1.23]}}, "gap_in_hse06_ev": 5.51, "gap_in_r2scan_ev": 4.25, "levels": [{"charges": "+3/+2", "above_valence_edge_in_hse06_ev": 4.48, "below_conduction_edge_in_hse06_ev": 1.04, "above_valence_edge_in_r2scan_ev": 3.69, "notes_on_hse06": ["Here a carrier lies mainly on the film's atoms beyond the defect's first neighbours at charge +2, in a trap that the film has anyway or that the defect made."]}, {"charges": "+2/+1", "above_valence_edge_in_hse06_ev": 4.06, "below_conduction_edge_in_hse06_ev": 1.45, "above_valence_edge_in_r2scan_ev": 3.4, "notes_on_hse06": ["Here a carrier lies mainly on the film's atoms beyond the defect's first neighbours at charge +2, in a trap that the film has anyway or that the defect made."]}, {"charges": "+3/+1", "above_valence_edge_in_hse06_ev": 4.27, "below_conduction_edge_in_hse06_ev": 1.24, "above_valence_edge_in_r2scan_ev": 3.55}], "vertical_levels": [{"from_charge": "+1", "to_charge": "+2", "above_valence_edge_in_hse06_ev": 2.33, "below_conduction_edge_in_hse06_ev": 3.19}], "states_in_hse06": [{"charge": "+3", "unpaired_electrons": 0, "lowest_of_the_charges_tried_at_fermi_levels": "below 4.27 eV", "formation_energy_in_r2scan_ev": -9.52, "correction_included_in_hse06_ev": 1.02, "bonds_of_the_added_Al": "O at 1.74, O at 1.76, O at 1.80, O at 1.81 Å", "unpaired_electrons_tried_in_either_method": [0], "starts": {"HSE06": 1, "r²SCAN": 8}, "largest_force_ev_per_angstrom": 0.01, "relaxed_positions_of_atoms_that_moved_over_0.15_angstrom": {"O2": [1.82, 7.49, 6.04], "O3": [8.88, 9.21, 2.54], "O7": [5.78, 10.34, 2.37], "O10": [4.52, 5.55, 0.33], "O18": [2.95, 0.13, 2.07], "O21": [4.63, 2.21, 5.37], "O33": [3.86, 8.01, 1.6], "O40": [1.52, 8.42, 3.51], "O41": [10.95, 0.18, 1.44], "O45": [6.34, 7.75, 2.5], "O49": [4.45, 2.52, 2.65], "O51": [5.82, 4.44, 6.08], "O52": [9.71, 0.86, 4.12], "O54": [9.96, 3.45, 3.49], "O56": [1.39, 8.44, 0.87], "O57": [7.58, 5.41, 3.3], "O63": [7.0, 9.9, 5.2], "Sc69": [5.82, 5.81, 1.92], "Sc72": [5.48, 3.58, 4.2], "Sc73": [2.69, 3.57, 2.05], "Sc90": [-0.16, 8.88, 2.22], "Sc95": [3.39, 1.27, 3.96], "Sc105": [0.27, 1.64, 3.23], "Al106": [2.54, 9.02, 2.14]}}, {"charge": "+2", "unpaired_electrons": 1, "carriers": "some trapped elsewhere in the film", "formation_energy_in_r2scan_ev": -5.83, "correction_included_in_hse06_ev": 0.61, "bonds_of_the_added_Al": "O at 1.74, O at 1.78, O at 1.80, O at 1.80 Å", "atoms_with_most_spin": [{"atom": "Sc90", "spin": 0.41, "from_the_added_atom_angstrom": 2.7, "bonds": "O at 2.13, O at 2.13, O at 2.14, O at 2.23, O at 2.26, O at 2.33 Å"}, {"atom": "Sc67", "spin": 0.16, "from_the_added_atom_angstrom": 5.1, "bonds": "O at 2.01, O at 2.03, O at 2.06, O at 2.06, O at 2.33 Å"}, {"atom": "Sc105", "spin": 0.16, "from_the_added_atom_angstrom": 3.7, "bonds": "O at 1.99, O at 2.13, O at 2.19, O at 2.22, O at 2.28, O at 2.68 Å"}], "other_minima": [{"uncorrected_energy_over_this_in_hse06_ev": 0.31, "unpaired_electrons": 1}, {"uncorrected_energy_over_this_in_hse06_ev": 0.53, "unpaired_electrons": 1, "carriers": "on or beside the defect"}], "unpaired_electrons_tried_in_either_method": [1], "starts": {"HSE06": 3, "r²SCAN": 15}, "largest_force_ev_per_angstrom": 0.015, "relaxed_positions_of_atoms_that_moved_over_0.15_angstrom": {"O1": [2.89, 3.16, 10.92], "O2": [1.83, 7.53, 6.13], "O3": [8.75, 9.25, 2.43], "O7": [5.66, 10.35, 2.35], "O9": [8.68, 3.76, 8.81], "O10": [4.52, 5.55, 0.33], "O11": [9.5, 4.2, 0.89], "O18": [2.76, 0.15, 2.12], "O21": [4.72, 2.2, 5.42], "O22": [0.71, 3.02, 1.81], "O27": [9.26, 1.05, 9.83], "O33": [3.81, 8.02, 1.62], "O35": [9.27, 7.48, 4.09], "O37": [6.86, 10.02, 10.62], "O40": [1.55, 8.33, 3.55], "O41": [10.88, 0.29, 1.17], "O45": [6.31, 7.76, 2.43], "O49": [4.47, 2.5, 2.7], "O50": [0.07, 2.91, 9.51], "O51": [5.79, 4.45, 6.1], "O53": [4.44, 10.3, 4.95], "O56": [1.38, 8.42, 0.87], "O57": [7.48, 5.47, 3.26], "O58": [2.02, 2.83, 3.97], "O59": [8.57, 4.52, 6.29], "O60": [4.59, 5.29, 3.53], "Sc69": [5.81, 5.81, 1.91], "Sc72": [5.51, 3.6, 4.22], "Sc73": [2.69, 3.55, 2.14], "Sc78": [10.29, 2.4, 0.27], "Sc79": [8.73, -0.05, 0.74], "Sc81": [5.7, 8.99, 3.99], "Sc90": [-0.24, 8.9, 2.18], "Sc94": [2.72, 9.22, 5.48], "Sc95": [3.49, 1.26, 4.06], "Sc101": [8.24, 6.15, 5.17], "Sc102": [7.94, 5.06, 10.3], "Sc105": [0.56, 1.27, 3.17], "Al106": [2.48, 9.0, 2.17]}}, {"charge": "+1", "unpaired_electrons": 0, "carriers": "on or beside the defect", "lowest_of_the_charges_tried_at_fermi_levels": "above 4.27 eV", "formation_energy_in_r2scan_ev": -2.43, "correction_included_in_hse06_ev": 0.2, "bonds_of_the_added_Al": "O at 1.81, O at 1.86, O at 1.90, Sc at 3.06 Å", "unpaired_electrons_tried_in_either_method": [0, 2], "starts": {"HSE06": 1, "r²SCAN": 32}, "largest_force_ev_per_angstrom": 0.015, "relaxed_positions_of_atoms_that_moved_over_0.15_angstrom": {"O2": [1.78, 7.62, 6.16], "O7": [5.93, 10.46, 2.47], "O15": [6.05, 7.99, 9.16], "O18": [2.48, 1.28, 2.16], "O28": [2.26, 2.64, 7.09], "O33": [4.0, 7.5, 1.59], "O40": [1.59, 8.32, 3.45], "O45": [6.36, 7.88, 2.53], "O63": [7.1, 9.99, 5.21], "Sc66": [5.44, 9.11, 1.06], "Sc84": [1.68, 3.91, 9.2], "Sc88": [2.75, 6.35, 0.39], "Sc90": [-0.05, 8.77, 2.15], "Sc91": [6.37, 8.57, 7.27], "Al106": [2.78, 8.76, 2.05]}}]}